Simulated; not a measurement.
{"formula": "NiV3S6", "space_group": "P-1", "property": "a calculation that gave no result", "of": {"calculation": "the vibrations' shifts with pressure"}, "method": {"name": "the vibrations' shifts with pressure, for the crystal as relaxed in r²SCAN", "program": "dft"}, "notes": ["The remaining notes are on the crystal's structure and ground state.", "Without a U, r²SCAN can turn an insulating sulfide or selenide with moments into a metal, as r²SCAN did GaV₄S₈ in our tests, though most such metals had no gap in HSE06 either.", "r²SCAN can give a metal moments that are too large, or that the real one lacks, and can choose the wrong order."], "caution": "The crystal's structure or ground state is in some doubt; see the notes after the results.", "structure": {"cell": {"a": 5.797, "b": 5.869, "c": 6.48, "alpha": 90.57, "beta": 115.53, "gamma": 119.19}, "sites": [["Ni", "1a", 0, 0, 0], ["V", "1g", 0, 0.5, 0.5], ["V", "2i", 0.3727, 0.1993, 0.5261], ["S", "2i", 0.1487, 0.9117, 0.7351], ["S", "2i", 0.164, 0.7558, 0.2517], ["S", "2i", 0.4985, 0.4074, 0.2431]], "relaxed_in": "r²SCAN", "starting_structure": "a calculated one from the Materials Project"}, "ground_state": {"method": "r²SCAN", "program": "dft", "energy_above_hull_meV_per_atom": 36, "magnetic_order": "ferrimagnetic"}, "notes_on_the_results": {"notes": ["No shifts with pressure are given, since the cell has a strain that costs next to nothing.", "The remaining notes are on the crystal's structure and ground state.", "The crystal's relaxation began in space group R-3 with 10 atoms in the primitive cell, and didn't keep that symmetry.", "Against the structure on which the magnetic orders were first compared, the lowest one's relaxation strains the crystal by up to 2.7% and shifts atoms by up to 0.14 Å."]}, "run_times": {"this_calculation": ["r²SCAN relaxation in a fixed cell, 7 runs (20 atoms, 280 k-points, spin-polarised): from 3.0 min (5 steps) to 4.5 min (6 steps) on 16 vCPUs (AMD EPYC), summing to 27 min."]}}